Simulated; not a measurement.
{"formula": "Ni3S2", "space_group": "R32", "property": "surface energy and work function", "of": {"face": "(0 1 -1 2)", "terminations": ["Ni, with 2 S at 0.70 Å beneath it as cut", "Ni, with Ni at 0.73 Å and 2 S at 1.43 Å beneath it as cut"]}, "method": {"name": "r²SCAN on a slab", "program": "dft", "known_error": "In our r²SCAN tests, work functions were 0.2 eV too low on average and up to 0.7 (37 faces of 16 crystals), and five elements' mean surface energies within 21% of measurement; compounds' are untested."}, "notes": ["The slab has no spin, so any moment that Ni would take up at the face is left out.", "The surface stress is rough: in our test on one face of a metal, it went from 0.8 to 1.9 N/m with the mesh and the thickness.", "The cut breaks 17.5 Ni–Ni (2.48 to 2.51 Å) and 17.5 Ni–S (2.24 to 2.26 Å) bonds per nm², for the two new faces together.", "The slab's two sides differ, so its energy and stress are their means, and any pair of numbers is in the order of the terminations.", "The slab is bare and stoichiometric. A learned potential (PET-OMat) chose its cut and starting positions, from which r²SCAN relaxed it, with its middle held. A reconstruction may have been missed, and no other thickness was tried."], "caution": "Some of these results are doubtful; see the notes after them.", "structure": {"cell": {"a": 5.676, "c": 7.06}, "sites": [["Ni", "9d", 0.7449, 0, 0], ["S", "6c", 0, 0, 0.2455]], "relaxed_in": "r²SCAN", "starting_structure": "a measured one from the Crystallography Open Database", "slab": {"atoms": 50, "thickness_A": 14.3, "surface_cell": {"a": 6.96, "b": 6.96, "gamma": 70.8}}}, "values": {"mean_surface_energy_J_per_m2": 1.09, "work_function_eV": [5.27, 5.12], "mean_tensile_surface_stress_averaged_over_directions_N_per_m": 0.7, "outer_atoms_move_out_from_slab_middle_A": [{"Ni": -0.77}, {"Ni": {"least": -1.64, "greatest": -1.2}}]}, "ground_state": {"method": "r²SCAN", "program": "dft", "energy_above_hull_meV_per_atom": 0, "magnetic_order": "none"}, "notes_on_the_results": {"notes": ["Relaxing forms new Ni–S bonds of 2.14 Å in place of severed ones, and doubles the face's cell.", "It moves Ni atoms by up to 1.8 Å, so the values are of a face that has rearranged, and may no longer end as it was cut.", "Another cut of this face gives 1.0 J/m², as the mean of its two sides.", "Another cut of this face gives 1.08 J/m²."]}, "run_times": {"this_property": ["The learned potential PET-OMat, first guess at the structure, which DFT may not use (5 atoms): 10 s on 4 vCPUs (AMD EPYC).", "The learned potential PET-OMat, screening and relaxations of candidate slabs, 3 runs (at most 112 atoms): from 63 s (1 face) to 5.0 min (12 faces) on 16 vCPUs (AMD EPYC), summing to 8.2 min.", "r²SCAN relaxation in a fixed cell, 6 runs (cell with vacuum): from 28 s (20 atoms, 81 k-points, 4 steps) to 2.9 min (60 atoms, 36 k-points, 6 steps) on 16 vCPUs (AMD EPYC), summing to 10 min.", "r²SCAN single point, 9 runs: from 33 s (20 atoms, 196 k-points, cell with vacuum) to 4.3 min (50 atoms, 70 k-points, cell with vacuum) on 16 vCPUs (AMD EPYC), summing to 14 min.", "r²SCAN single point, 3 runs (5 atoms): from 59 s (3,332 k-points) to 1.9 min (3,220 k-points) on 4 vCPUs (AMD EPYC), summing to 4.7 min.", "Together these used 8.8 vCPU-hours.", "These runs were for 6 cuts of its faces together."]}}